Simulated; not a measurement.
{"formula": "BaLaMn2O5", "space_group": "P4/mmm", "property": "Bader charges", "method": {"name": "r²SCAN+U (U = 1.7 eV on Mn), with Bader's analysis of the density", "program": "our DFT code", "known_error": "In our tests on over 100 crystals, our DFT code's and VASP's mean charges of an element differed by 0.01 e in the median, and by about 0.3 e at most, in perchlorates, where our DFT code's match a calculation with all the electrons."}, "notes": ["Sites are numbered by element in the order of the structure's list, and are given only where an element's atoms differ by 0.05 e or more.", "A Bader charge is not an oxidation state: in a salt it's usually smaller, and in an alloy it also counts how the atoms share the space.", "Our own script averages the atoms' charges, and gives any maximum of the density on a bond between two like atoms of a non-metal or metalloid to those atoms.", "Electrons between the atoms, as in an electride, count as an atom's unless the density has a maximum there.", "The remaining notes are on the crystal's structure and ground state.", "r²SCAN+U can choose the wrong magnetic order, or give one to a crystal that really has none."], "caution": "The crystal's structure or ground state is in some doubt; see the notes after the results.", "values": {"mean_charges_e": {"Ba": 1.57, "La": 2.11, "Mn": 1.57, "O": -1.36}, "charges_of_unlike_sites_e": {"O1": -1.41, "O2": -1.35}, "mean_basin_volumes_Å3": {"Ba": 22.5, "La": 17.3, "Mn": 9.8, "O": 13.0}}, "structure": {"cell": {"a": 4.002, "c": 7.776}, "sites": [["Ba", "1a", 0, 0, 0], ["La", "1b", 0, 0, 0.5], ["Mn", "2h", 0.5, 0.5, 0.2577], ["O", "1c", 0.5, 0.5, 0], ["O", "4i", 0, 0.5, 0.301]], "relaxed_in": "r²SCAN+U (U = 1.7 eV on Mn)", "starting_structure": "a calculated one from the Alexandria database"}, "ground_state": {"method": "r²SCAN+U", "program": "our DFT code", "energy_above_hull_meV_per_atom": 0, "magnetic_order": "antiferromagnetic", "kind_of_order_is_decided_in_this_method": false}, "notes_on_the_results": {"notes": ["The remaining notes are on the crystal's structure and ground state.", "The crystal comes out as a metal with its U, which suits insulators: a U favours moments, and an order of charges or orbitals that would open a gap can be missed."]}, "run_times": {"this_property": ["Our DFT code, r²SCAN+U single point with Bader charges (9 atoms, 720 k-points, spin-polarised): 80 s on 4 vCPUs (AMD EPYC)."]}}